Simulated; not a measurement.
{"formula": "K4Cu3F10", "space_group": "I4/mmm", "property": "band gap", "method": {"name": "HSE06, without phonons or spin–orbit coupling", "program": "dft", "known_error": "In our tests on 44 magnetic insulators of 3d metals, HSE06 missed the measured gap, mostly an edge of absorption, by 0.7 eV on average, and was usually too wide."}, "notes": ["The least direct gap is taken within one spin.", "Coordinates of k are in the reciprocal axes of the conventional cell.", "The remaining notes are on the crystal's structure and ground state.", "Without a U, r²SCAN can turn an insulating oxide or halide with moments into a metal.", "r²SCAN can give a metal moments that are too large, or that the real one lacks, and can choose the wrong order."], "caution": "The crystal's structure or ground state is in some doubt; see the notes after the results.", "values": {"band_gap_eV": 0.25, "gap_type": "indirect", "valence_top_at": "zone-boundary point k = (0.5, 0.5, 0.5)", "conduction_bottom_at": "Γ", "least_direct_gap_eV": 2.26, "least_direct_gap_at": "zone-boundary point k = (0.5, 0.5, 0)", "sizes_of_the_largest_moments_within_atomic_spheres_μB": {"Cu": 0.87}}, "structure": {"cell": {"a": 4.036, "c": 28.837}, "sites": [["K", "4e", 0, 0, 0.2981], ["K", "4e", 0, 0, 0.4307], ["Cu", "2a", 0, 0, 0], ["Cu", "4e", 0, 0, 0.1395], ["F", "4c", 0, 0.5, 0], ["F", "4e", 0, 0, 0.0727], ["F", "4e", 0, 0, 0.2069], ["F", "8g", 0, 0.5, 0.139]], "relaxed_in": "r²SCAN", "starting_structure": "a calculated one from the Alexandria database"}, "ground_state": {"method": "r²SCAN", "program": "dft", "energy_above_hull_meV_per_atom": 19, "band_gap_eV": 0.0, "magnetic_order": "ferromagnetic", "kind_of_order_is_decided_in_this_method": false}, "notes_on_the_results": {"notes": ["Both edges belong to the minority spin.", "The remaining notes are on the crystal's structure and ground state.", "Learned potentials relaxed some other structures of this formula and put them higher, and DFT didn't calculate them, so one may still be lower.", "The magnetic order is undecided, since the lowest states are too close to rank with confidence.", "The Cu ions lie on a symmetry axis and, by a rough count from the net moment, may have their d level partly filled, and no run started from a Jahn–Teller distortion that alternates from ion to ion. So r²SCAN could have missed a gap that needs such a distortion, or an order of the orbitals or charges."]}, "run_times": {"this_property": ["HSE06 single point with band energies, 3 runs (17 atoms, 81 k-points, spin-polarised): from 32 s to 35 s (both of those: bands at 3 k-points) on 16 vCPUs (AMD EPYC), summing to 1.7 min.", "PBEsol+U single point, 2 runs (17 atoms, 25 k-points, spin-polarised): 13 s each on 4 vCPUs (Intel Xeon).", "PBEsol+U search for the lowest filling of the orbitals (17 atoms, 25 k-points, spin-polarised, light settings): 58 s on 4 vCPUs (Intel Xeon).", "Together these used 33 vCPU-minutes."]}}